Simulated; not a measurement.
{"formula": "CuNiFe2Cr8S16", "space_group": "R3m", "property": "lattice thermal conductivity", "of": {"temperature_K": 300}, "method": {"name": "harmonic phonons by finite displacements in r²SCAN", "program": "The DFT code for the forces and phonopy 4.13 for the interpolation, with our own scripts for the force constants and sums"}, "notes": ["The remaining notes are on the crystal's structure and ground state.", "r²SCAN's large moments can open a gap in a chalcogenide or pnictide of Fe, Co or Ni that is really a metal, as FeSe is, though a real gap may also be over twice as wide.", "r²SCAN can choose the wrong magnetic order, or give one to a crystal that really has none."], "caution": "Some of these results are doubtful; see the notes after them.", "values": {"conductivity_W_per_m_K": null}, "structure": {"cell": {"a": 7.012, "c": 34.177}, "sites": [["Cu", "3a", 0, 0, 0.0004], ["Ni", "3a", 0, 0, 0.5013], ["Fe", "3a", 0, 0, 0.1251], ["Fe", "3a", 0, 0, 0.6253], ["Cr", "3a", 0, 0, 0.3136], ["Cr", "3a", 0, 0, 0.8133], ["Cr", "9b", 0.1637, 0.8363, 0.396], ["Cr", "9b", 0.1639, 0.8361, 0.8954], ["S", "3a", 0, 0, 0.1914], ["S", "3a", 0, 0, 0.4348], ["S", "3a", 0, 0, 0.6919], ["S", "3a", 0, 0, 0.9335], ["S", "9b", 0.1569, 0.8431, 0.2695], ["S", "9b", 0.1567, 0.8433, 0.7697], ["S", "9b", 0.177, 0.823, 0.5214], ["S", "9b", 0.1777, 0.8223, 0.0225]], "relaxed_in": "r²SCAN", "starting_structure": "a calculated one from the Materials Project"}, "ground_state": {"method": "r²SCAN", "program": "dft", "energy_above_hull_meV_per_atom": 0, "magnetic_order": "ferrimagnetic"}, "notes_on_the_results": {"notes": ["No conductivity was calculated, since the Boltzmann equation needs every phonon to be real.", "Harmonic force constants are symmetric, but those from this crystal's frozen waves depart from that by up to 0.68 eV/Å², where under 0.01 is usual. So the waves' forces are unsound, perhaps because the electrons didn't keep one state as the atoms moved, and they don't show whether the crystal would distort. None of the spectrum's numbers counts as a value.", "With so small a gap the electrons are smeared by 0.15 eV, as a metal's are, which can put some of them across it.", "There are imaginary modes at 4 of the 4 wavevectors that were calculated. The lowest calculated mode is 357i cm⁻¹ at Γ. It has 77% of its kinetic energy on S, 12% on Ni and 11% on Cr, and moves the atoms mostly perpendicular to c. S moves furthest.", "In a magnet with a gap, an imaginary mode of over half the spectrum's highest frequency may mean that the electrons' calculated state is itself unstable, or nearly so, to another order of charges or orbitals. Its size may then be far off, and it needn't show that the real crystal distorts."], "on_the_method": {"known_error": "This calculation's forces are unsound, so the errors that the method had in our tests don't apply to it."}}, "run_times": {"this_property": ["r²SCAN single point, 167 runs (spin-polarised): from 58 s (28 atoms, 128 k-points) to 54 min (56 atoms, 64 k-points) on 16 vCPUs, summing to 60 h.", "phonopy, phonon spectrum and thermal properties from given force constants (28 atoms): 4 s on 4 vCPUs (Intel Xeon).", "phonopy, phonon density of states from given force constants (28 atoms): 2 s on 4 vCPUs (Intel Xeon).", "Together these used 952 vCPU-hours."]}}